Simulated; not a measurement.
{"formula": "HfTi2Ni2Pd2As4", "space_group": "Pm", "property": "orbital make-up of the electronic states", "method": {"name": "r²SCAN, with Löwdin's projections of the states", "program": "our DFT code", "known_error": "In our tests on 61 crystals, our DFT code and VASP agreed within 0.05 eV on a centre and 1 point on a share nine times in ten, but another choice of orbitals often changes a share by 10 to 60% of itself, and typically moves a centre by 0.1 eV, or by 0.3 for an early metal's d and 0.7 for a metal's p."}, "notes": ["Our DFT code projects the states on free atoms' orbitals, made orthogonal by Löwdin's method, and our own script averages over energy, so counts and shares are approximate.", "A shell's centre is the mean energy of the middle 80% of its filled states, over all its element's atoms, and its marks are the means around their 10% and 90% points. Its count includes its share of the bonds, so a formally empty shell has one too.", "Energies are from the Fermi level, and states are counted down to −12 eV, or −17 for Hf 5d, Ti 3d, As 4s and As 4p. A shell may have gaps between its marks, so its centre is a mean and needn't be a level. Weight in a distant band can pull a mark far out, and the centre too.", "Densities of states are of both spins, and are converged to about 5%, except beside narrow peaks and in dips. Those at the Fermi level are averaged over about 0.1 eV, so beside a steep edge they take in its tail.", "The rest of the states lies in shells that aren't named, such as most elements' outer s, or in no orbital, as between the atoms. Most metals' empty p shells aren't projected on, so their neighbours' counts and shares take in part of that weight.", "These states are calculated without spin–orbit coupling, which would split Hf 5d."], "structure": {"cell": {"a": 6.274, "b": 3.761, "c": 7.428, "beta": 91.42}, "sites": [["Hf", "1a", 0, 0, 0], ["Ti", "1b", 0.0728, 0.5, 0.3677], ["Ti", "1b", 0.5677, 0.5, 0.497], ["Ni", "1a", 0.3964, 0, 0.2423], ["Ni", "1b", 0.6815, 0.5, 0.128], ["Pd", "1a", 0.8856, 0, 0.625], ["Pd", "1b", 0.1766, 0.5, 0.7517], ["As", "1a", 0.2977, 0, 0.5458], ["As", "1a", 0.7739, 0, 0.3035], ["As", "1b", 0.3035, 0.5, 0.075], ["As", "1b", 0.7357, 0.5, 0.8161]], "relaxed_in": "r²SCAN", "starting_structure": "a calculated one from the Open Quantum Materials Database"}, "values": {"filled_shells": {"Hf 5d": {"electrons_per_atom": 3.1, "centre_eV": -3.28, "lower_mark_eV": null, "upper_mark_eV": -0.8}, "Ti 3d": {"electrons_per_atom": 2.9, "centre_eV": -2.3, "lower_mark_eV": -6.3, "upper_mark_eV": -0.5}, "Ni 3d": {"electrons_per_atom": 8.9, "centre_eV": -2.33, "lower_mark_eV": -4.2, "upper_mark_eV": -1.0}, "Pd 4d": {"electrons_per_atom": 9.2, "centre_eV": -3.78, "lower_mark_eV": -5.7, "upper_mark_eV": -1.8}, "As 4s": {"electrons_per_atom": 1.6, "centre_eV": -12.22, "lower_mark_eV": -13.2, "upper_mark_eV": -7.8}, "As 4p": {"electrons_per_atom": 3.8, "centre_eV": -4.39, "lower_mark_eV": -6.6, "upper_mark_eV": -1.3}}, "states_at_the_fermi_level_per_eV_per_atom": 0.16, "mean_states_per_eV_per_atom_in_ranges_from_the_fermi_level": {"−1.5 to 0 eV": 0.62, "−0.3 to 0 eV": 0.16, "0 to 0.3 eV": 0.5, "0 to 1.5 eV": 0.7}, "shares_at_the_fermi_level_percent": {"Ti 3d": 42, "Ni 3d": 18, "As 4p": 16, "Hf 5d": 11, "Pd 4d": 9, "As 4s": 1, "the rest": 4}, "states_at_the_fermi_level_per_eV_per_atom_of_its_element": {"Hf 5d": 0.2, "Ti 3d": 0.38, "Ni 3d": 0.16, "Pd 4d": 0.08, "As 4s": 0.004, "As 4p": 0.071}}, "ground_state": {"method": "r²SCAN", "program": "our DFT code", "energy_above_hull_meV_per_atom": 16, "magnetic_order": "none"}, "notes_on_the_results": {"notes": ["Part of Hf 5d lies far down, among the s bands, which pull its lower mark down to −8.6 eV, so that isn't given as a value.", "Within 1.5 eV of the Fermi level the density of states, per eV and atom and averaged over about 0.1 eV, is highest (1.02) at +1.35 eV. Within 1.5 eV of the Fermi level it is lowest (0.14) at −0.05 eV."]}, "run_times": {"this_property": ["Our DFT code, r²SCAN single point with density of states (11 atoms, 300 k-points, 1,782-point k-mesh for the density of states): 2.0 min on 16 vCPUs (AMD EPYC)."]}}